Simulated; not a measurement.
{"material": "5 layers of BN, stacked as Ab Bc Ab Ba Cb", "series": ["5 layers of BN: the stacking changes"], "method": "Plane-wave PAW DFT in VASP, with static nuclei and a dipole correction, for a free-standing stack. It's relaxed in r²SCAN+rVV10 at 550 eV and 15×15 k-points, and again in each of rev-vdW-DF2, optB86b-vdW and LDA, on that method's own lattice. The lattice is the lone layer's. HSE06-D3(BJ) gives single points on the r²SCAN+rVV10 structures, at 450 eV and 12×12 k-points. Levels are generalised Kohn–Sham ones, on the mesh and the lines of symmetry, or for HSE06 on its mesh and at the main method's edges and valleys. Spin–orbit coupling is left out unless it's named, and starts with spin were tried in r²SCAN+rVV10. Each layer's type of structure is assumed, and it may never have been made in that form. The stacking is chosen, and keeps its threefold symmetry. It needn't be the lowest. The FFT grids are set by hand, so that compared runs share them, and VASP warns wherever one is under its accurate size.", "definitions": "A stacking's letters are its planes' sites from the bottom, with capitals for the anions and a space between layers. Two layers are parallel if the sites run the same way from the first plane of each to its second. The binding energy is against the layers alone on the same lattice, per area of one interface, and a spacing is between the facing planes of atoms. The potential's step is the electrostatic potential in the vacuum above less that below, and so is positive where the dipole points up. An electron's vacuum level is that much higher below than above. The polarisation is the dipole per area, which is ε₀ times the step. The moved electrons are those that cross the middle of a gap as the layers are put together.", "known_errors": ["Against measurements, r²SCAN+rVV10's mean absolute error, as a share of their mean, is 16% for the steps of BN's and four dichalcogenides' parallel stacks of 2 to 6 layers (chiefly Wang et al., arXiv:2108.07659, and Cao et al., arXiv:2407.20303; 14 values, mostly too low; 18% in changes between like cases, with 13 of 16 the right way; mark met); 0.3% for hexagonal layers' lattice constants, against their bulk crystals' (11 values, mostly too high; 2.2% in changes between like cases, with 53 of 53 the right way; mark met); 1.6% for the distances between layers' middles, against their bulk crystals' (13 values, mostly too high; 3.4% in changes between like cases, with 67 of 67 the right way; mark met). The marks are our own, and were set beforehand.", "r²SCAN+rVV10's steps are 10% off measured ones in bilayers and 20% in thicker stacks, for BN and dichalcogenides. It puts MoS₂'s above those of WS₂, MoSe₂ and WSe₂, where the one study of all four puts it lowest.", "The LDA has no long-range dispersion. Its binding energies in an early sample of bilayers differ from r²SCAN+rVV10's by 34% (144 cases, mostly below, and 50% at worst).", "Band edges and gaps weren't checked against measurements. These methods' gaps, HSE06's included, are usually under a free layer's quasiparticle gap."], "layers": [{"layer": "BN", "structure": "a flat honeycomb", "r²SCAN+rVV10": {"own_lattice_constant_A": 2.498, "strain_percent": 0.0, "size_of_its_own_step_V": 0.0}}], "each_layer_against_the_one_below": ["parallel", "parallel", "antiparallel", "parallel"], "lattice_constant_A": {"r²SCAN+rVV10": 2.498, "rev-vdW-DF2": 2.509, "optB86b-vdW": 2.51, "LDA": 2.489}, "binding_energy_meV_per_A2": {"r²SCAN+rVV10": 21.48, "LDA": 10.22}, "spacings_from_the_bottom_A": {"r²SCAN+rVV10": [3.276, 3.261, 3.273, 3.277], "rev-vdW-DF2": [3.272, 3.258, 3.275, 3.273], "optB86b-vdW": [3.258, 3.247, 3.263, 3.26], "LDA": [3.227, 3.227, 3.254, 3.229]}, "potential's_step_mV": {"r²SCAN+rVV10": -125.3, "rev-vdW-DF2": -142.9, "optB86b-vdW": -147.5, "LDA": -150.2, "HSE06-D3(BJ)": -118.9}, "methods_agree_on_its_sign": "yes", "polarisation_pC_per_m": {"r²SCAN+rVV10": -1.109, "rev-vdW-DF2": -1.265, "optB86b-vdW": -1.306, "LDA": -1.33, "HSE06-D3(BJ)": -1.053}, "rise_of_the_mean_potential_at_the_atoms_from_each_layer_to_the_next_mV": {"r²SCAN+rVV10": [139.0, -115.5, -6.5, -142.5], "rev-vdW-DF2": [157.0, -130.9, -8.2, -161.0], "rev-vdW-DF2 with spin–orbit coupling": [157.0, -130.9, -8.2, -161.0], "optB86b-vdW": [156.9, -135.3, -8.2, -161.1], "LDA": [157.3, -139.5, -7.1, -161.1], "HSE06": [129.6, -111.4, -4.9, -132.0]}, "electrons_moved_up_across_each_gap_1e12_per_cm2": {"r²SCAN+rVV10": [-3.29, 3.24, -0.01, 3.29]}, "gap_eV": {"r²SCAN+rVV10": 4.752, "rev-vdW-DF2": 4.112, "rev-vdW-DF2 with spin–orbit coupling": 4.112, "optB86b-vdW": 4.124, "LDA": 3.986, "HSE06": 5.493}, "valence_and_conduction_edges_against_the_vacuum_above_eV": {"r²SCAN+rVV10": [-6.093, -1.342], "rev-vdW-DF2": [-6.038, -1.926], "rev-vdW-DF2 with spin–orbit coupling": [-6.038, -1.926], "optB86b-vdW": [-6.008, -1.884], "LDA": [-6.137, -2.15], "HSE06": [-6.624, -1.13]}, "their_places": {"r²SCAN+rVV10": ["K, with 0%, 0%, 0%, 0% and 100% on the layers from the bottom", "M, with 3%, 27%, 36%, 26% and 7% on the layers from the bottom"], "rev-vdW-DF2 with spin–orbit coupling": ["K, with 0%, 0%, 0%, 0% and 100% on the layers from the bottom", "M, with 3%, 28%, 37%, 26% and 7% on the layers from the bottom"], "HSE06": ["K, with 0%, 0%, 0%, 0% and 100% on the layers from the bottom", "M, with 3%, 25%, 37%, 27% and 8% on the layers from the bottom"]}, "r²SCAN+rVV10_structure": {"cell_A": [[2.1632, -1.2489, 0.0], [2.1632, 1.2489, 0.0], [0.0, 0.0, 27.0]], "fractional_positions": {"N": "0.0000 0.0000 0.2577; 0.3333 0.3333 0.3790; 0.0000 0.0000 0.4998; 0.3333 0.3333 0.6210; 0.6667 0.6667 0.7425", "B": "0.3333 0.3333 0.2577; 0.6667 0.6667 0.3790; 0.3333 0.3333 0.4998; 0.0000 0.0000 0.6210; 0.3333 0.3333 0.7424"}}, "run_times": ["r²SCAN+rVV10 relaxation in VASP, 3 runs (2 atoms): 38 to 86 s each on 8 vCPUs (AMD EPYC).", "r²SCAN+rVV10 relaxation in VASP (10 atoms): 542 s on 16 vCPUs (AMD EPYC).", "r²SCAN+rVV10 single point and bands in VASP (10 atoms): 149 s on 32 vCPUs (AMD EPYC).", "rev-vdW-DF2 relaxation in VASP, 3 runs (2 to 10 atoms): 40 to 829 s each on 8 vCPUs (AMD EPYC, Intel Xeon).", "rev-vdW-DF2 single point and bands in VASP (10 atoms): 112 s on 16 vCPUs (Intel Xeon).", "rev-vdW-DF2 single point and bands with spin–orbit coupling in VASP (10 atoms): 615 s on 32 vCPUs (AMD EPYC).", "optB86b-vdW relaxation in VASP, 3 runs (2 to 10 atoms): 53 to 868 s each on 8 vCPUs (AMD EPYC, Intel Xeon).", "optB86b-vdW single point and bands in VASP (10 atoms): 131 s on 16 vCPUs (AMD EPYC).", "LDA relaxation in VASP, 3 runs (2 to 10 atoms): 17 to 530 s each on 8 vCPUs (AMD EPYC, Intel Xeon).", "LDA single point and bands in VASP (10 atoms): 88 s on 16 vCPUs (AMD EPYC).", "r²SCAN+rVV10 single points with spin in VASP (10 atoms): 447 s on 16 vCPUs (AMD EPYC).", "r²SCAN+rVV10 single points of the layers, together and alone, in VASP (10 atoms): 461 s on 16 vCPUs (AMD EPYC).", "HSE06-D3(BJ) single point in VASP (10 atoms): 584 s on 32 vCPUs (AMD EPYC)."]}